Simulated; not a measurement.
{"formula": "FeCu3", "space_group": "P4/mmm", "property": "magnetic moments under pressure", "method": {"name": "r²SCAN, from cells of slightly less and more volume with the shape and atoms relaxed, at 0 K", "program": "dft", "known_error": "In our tests of r²SCAN on three strongly magnetic metals, the net moment's fall with pressure was within 12% of the measured one in two of them, but three times too small in YFe₂, and in 29 crystals whose d ln m/d ln V was 1 or more, another meta-GGA found no magnetic order in half, and typically differed by a factor of two in the rest."}, "notes": ["The remaining notes are on the crystal's structure and ground state.", "r²SCAN puts the magnetic metals Cr, Fe and Co too low in energy beside many of their compounds, so one that has been made can seem unstable, most of all where that element is among its competing phases.", "r²SCAN can give a metal moments that are too large, or that the real one lacks, and can choose the wrong order."], "caution": "The crystal's structure or ground state is in some doubt; see the notes after the results.", "values": {"log_moment_slope_with_log_volume": 0.47, "hydrostatic_bulk_modulus_GPa": 160}, "structure": {"cell": {"a": 2.522, "c": 7.311}, "sites": [["Fe", "1a", 0, 0, 0], ["Cu", "1b", 0, 0, 0.5], ["Cu", "2h", 0.5, 0.5, 0.2542]], "relaxed_in": "r²SCAN", "starting_structure": "a calculated one from the Alexandria database"}, "ground_state": {"method": "r²SCAN", "program": "dft", "energy_above_hull_meV_per_atom": 76, "magnetic_order": "antiferromagnetic", "kind_of_order_is_decided_in_this_method": false}, "notes_on_the_results": {"notes": ["With 2% less and more volume (steps of 0.02 in ln V), and the shape and atoms relaxed, in the same magnetic order, the pressure changes by +3.37 and −3.05 GPa, which is a bulk modulus of 160 GPa. Each 1% of volume changes a by 0.32% and c by 0.35%.", "The integral of the spin density's size, which is 0.84 μB per atom, changes by −0.94% when squeezed and by +0.93% when stretched, so d ln m/d ln V is 0.47.", "The remaining notes are on the crystal's structure and ground state.", "The magnetic order is undecided, since the lowest states are too close to rank with confidence."]}, "run_times": {"this_property": ["r²SCAN relaxation in a fixed cell, 7 runs (8 atoms, 968 k-points, spin-polarised): from 8 s (1 step) to 44 s (3 steps) on 16 vCPUs, summing to 2.4 min."]}}